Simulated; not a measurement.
{"formula": "K2CaP2O7", "space_group": "P2_1/c", "property": "band gap under pressure", "method": {"name": "r²SCAN, from cells of slightly less and more volume with the shape and atoms relaxed, at 0 K", "program": "dft", "known_error": "In our tests of r²SCAN on nine mostly stiff crystals without moments, the gap's dE/d ln V was on average 1.0 eV from the measured one and its dE/dP 7 meV per GPa, though a soft crystal's error per GPa can be many times that."}, "notes": ["The remaining notes are on the crystal's structure and ground state.", "The gap in r²SCAN is typically 20 to 30% too narrow, by our tests."], "values": {"gap_slope_with_pressure_meV_per_GPa": 98.5, "gap_slope_with_log_volume_eV": -4.5, "least_direct_gap_slope_with_log_volume_eV": -4.5, "hydrostatic_bulk_modulus_GPa": 45.7}, "structure": {"cell": {"a": 9.807, "b": 5.681, "c": 14.211, "beta": 117.59}, "sites": [["K", "4e", 0.0092, 0.2358, 0.1353], ["K", "4e", 0.4656, 0.2308, 0.3208], ["Ca", "4e", 0.2685, 0.2379, 0.5194], ["P", "4e", 0.1714, 0.7445, 0.142], ["P", "4e", 0.322, 0.7196, 0.3744], ["O", "4e", -0.0008, 0.7379, 0.0691], ["O", "4e", 0.1806, 0.7051, 0.7583], ["O", "4e", 0.2503, 0.5454, 0.6222], ["O", "4e", 0.2506, 0.5109, 0.1483], ["O", "4e", 0.284, 0.0309, 0.8917], ["O", "4e", 0.3055, 0.6049, 0.9486], ["O", "4e", 0.4695, 0.7406, 0.3651]], "relaxed_in": "r²SCAN", "starting_structure": "a measured one from the Crystallography Open Database"}, "ground_state": {"method": "r²SCAN", "program": "dft", "energy_above_hull_meV_per_atom": 0, "band_gap_eV": 5.72, "magnetic_order": "none"}, "notes_on_the_results": {"notes": ["With 2% less and more volume (steps of 0.02 in ln V), and the shape and atoms relaxed, the pressure changes by +0.92 and −0.91 GPa, which is a bulk modulus of 45.7 GPa. Each 1% of volume changes a by 0.19%, b by 0.40% and c by 0.22%, and the angles too.", "The r²SCAN gap changes by +93 meV when squeezed and by −87 meV when stretched, so dE/d ln V is −4.50 eV and dE/dP is 98.5 meV per GPa.", "The gap stays direct, so the least direct gap has nearly the same slope."]}, "run_times": {"this_property": ["r²SCAN relaxation in a fixed cell, 9 runs (48 atoms, 60 k-points): from 35 s (5 steps) to 64 s (7 steps) on 16 vCPUs (AMD EPYC), summing to 6.9 min.", "r²SCAN single point with band energies, 3 runs (48 atoms, 18 k-points, bands at 36 k-points): 19 to 54 s each on 16 vCPUs, summing to 2.0 min.", "Together these used 2.4 vCPU-hours."]}}